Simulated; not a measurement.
{"formula": "LaCuOSe", "space_group": "P4/nmm", "property": "point defect", "of": {"defect": "La vacancy"}, "method": {"name": "r²SCAN supercell at one k-point, searched from several starting structures in PBEsol, corrected for its size, and set against HSE06's band edges", "program": "VASP 6.6.1, with our DFT code for the band edges and the permittivity, and pydefect 0.10.1 for the correction", "known_error": "This sort of defect wasn't checked systematically, but donors' levels deeper than 0.1 eV were 0.4 eV from measured ones on average, and anion vacancies' 0.6 eV; formation energies were 0.5 eV off for Schottky and Frenkel pairs, nearly all in halides, and a like calculation of neutral oxygen vacancies was 0.8 eV off."}, "notes": ["Charges from +1 to −3 were calculated, in a supercell of 64 atoms whose images lie 11.5 Å apart. There, at one mean-value k-point, away from Γ, VASP relaxed 25 defect structures with PBEsol, and then, with r²SCAN, the best at each charge that the defect held. A relaxation stops, often at its first step in the second functional, once it is predicted to gain under 4 meV more in the first or 8 meV in the second, and that gain is counted. One that runs out of steps may have up to 50 meV left. The size correction (after Kumagai and Oba) uses a static permittivity of 17 to 21 by axis.", "At a charge of −1 or above, the vacancy's holes can bond the anions around it in many ways. So further starting structures brought those anions together, or moved one towards the empty site. The most promising new structures, if any, were also relaxed in r²SCAN, and count where it finds them clearly lower. A still lower one isn't ruled out. Much of the conduction-band bottom lies on La, whose 4f levels r²SCAN misplaces, so the defect's levels are less sure than usual.", "The remaining notes are on the crystal's structure and ground state.", "r²SCAN puts Cu's and Ag's filled d levels too high, so such a compound's gap is typically 0.6 to 1.1 eV too narrow, and can close."], "caution": "Some of these results are doubtful; see the notes after them.", "structure": {"origin_choice": 2, "cell": {"a": 4.057, "c": 8.815}, "sites": [["La", "2c", 0.25, 0.25, 0.3596], ["Cu", "2a", 0.75, 0.25, 0], ["O", "2b", 0.75, 0.25, 0.5], ["Se", "2c", 0.25, 0.25, 0.8331]], "relaxed_in": "r²SCAN", "starting_structure": "a measured one from the Crystallography Open Database"}, "values": {"host_band_gap_eV": 2.71, "stable_charges": [-2, -3], "further_charges_may_be_stable": true, "transition_levels": [{"charges": "-2/-3", "above_valence_band_eV": null, "below_conduction_band_eV": null}], "formation_energy_with_fermi_level_at_valence_band_top_eV": {"-2": null, "-3": 3.64}, "formation_energy_with_fermi_level_in_mid_gap_eV": -0.43, "growth_for_these_energies": {"favours_the_defect": "most", "chemical_potentials_from_elements_at_0_K_eV": {"La": -6.88}, "in_equilibrium_with": ["solid Cu₃Se₂ from the Materials Project", "solid CuSe from our own calculations", "solid La₂O₂(SeO₃) from our own calculations"]}, "opposite_growth": {"chemical_potentials_from_elements_at_0_K_eV": {"La": -4.79}, "in_equilibrium_with": ["elemental Cu", "solid La₂O₂Se from the Materials Project", "solid La₃CuO₂Se₃ (structure by analogy)"], "adds_to_formation_energy_eV": 2.09}}, "ground_state": {"method": "r²SCAN", "program": "our DFT code", "energy_above_hull_meV_per_atom": 0, "magnetic_order": "none"}, "notes_on_the_results": {"notes": ["Aligned by the mean electrostatic potential, HSE06's valence-band top lies 0.59 eV below r²SCAN's, and its conduction-band bottom 0.26 eV above r²SCAN's, whose gap is 1.86 eV with the supercell's settings. Unless it is said below, a deep level stays put while those edges move, so its depth changes by that edge's shift.", "The level (−2/−3) isn't settled: at a charge of −2, no state was found that holds its hole, but with a calculated band mass of 1 free-electron masses that would be bound too tightly for a hydrogen-like model. It isn't known whether the defect can turn positive.", "At a charge of −3, its 4 nearest O (at first 2.38 Å away) move about 0.25 Å outwards.", "At a charge of +1 it or the atoms near it can rearrange, but the best such structure that was found misses being stable by 0.40 eV where it comes nearest: one Se atom nearby moves 2.5 Å, into the empty site, and then has 2 O at 1.82 Å.", "These further numbers aren't settled. By r²SCAN's own states, at +1, −1 and −3, (+1/−3) lies 0.01 eV above the valence-band top. With a calculated band mass of 1 free-electron masses, a hydrogen-like model would bind the hole at a charge of −2 by roughly 0.32 eV, though it doesn't hold for so tight an orbit.", "Whether a charge more positive than −2 is stable isn't known, since that turns on an energy that this method can't give.", "These numbers aren't settled, and are only for information. With the Fermi level at the valence-band top, the formation energy came out at 3.62 eV at a charge of +1, 3.22 eV or less at 0, 3.25 eV or less at −1 and 3.39 eV or less at −2. A bound isn't a run's energy, but that of the next charge with a weakly bound carrier added.", "O₂ is taken as no richer than at 1000 K and 1 bar, and all else is at 0 K. With the Fermi level less than 1.50 eV below the conduction-band bottom its energy is below zero, so it would form until it had pushed the Fermi level back.", "The size correction reaches 2.0 eV, so the energy at a charge of −3 is less sure. Only the nearest neighbours are listed, so longer bonds may be left out. HSE06 often makes so wide a gap too narrow, by a few tenths of an eV or, in the widest, by over 2 eV, so levels may lie further from one edge or both than is given, and one just inside the true gap may be missed. The edges' error also passes into the formation energies of charged states, and of those with a shallow or localised carrier."]}, "run_times": {"this_property": ["Our DFT code, r²SCAN single point (8 atoms, 64 k-points): 8 s on 4 vCPUs (AMD EPYC).", "Our DFT code, HSE06 single point with band energies (8 atoms, 64 k-points, bands at 2 k-points): 39 s on 16 vCPUs (AMD EPYC).", "Our DFT code, r²SCAN single point with band energies (8 atoms, 128 k-points, bands at 4 k-points): 8 s on 4 vCPUs (AMD EPYC).", "Our DFT code, r²SCAN DFPT Γ-point phonons, permittivity and Born charges with their ground state (8 atoms, 100 k-points, further k-points of its own for the field's response): 32 s on 16 vCPUs (AMD EPYC).", "pydefect, finite-size charge corrections, 26 runs: 2 to 3 s each on 4 vCPUs (AMD EPYC), summing to 54 s.", "Its runs, timed or not, include those on the perfect crystal, and any on an element, but not those behind its hull of competing phases."]}}